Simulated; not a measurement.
{"formula": "Pd3S2", "space_group": "C2/c", "property": "electric field gradients and quadrupole couplings", "method": {"name": "r²SCAN", "program": "dft", "known_error": "In our tests on 74 crystals, 83 quadrupole couplings of various elements lay typically 10% from the measured ones, and within 25% four times in five, though small ones can be far off."}, "notes": ["The gradients are for atoms at rest. Vzz is the tensor's principal value of largest size. A coupling is the size of eQVzz/h, for the isotope's tabulated quadrupole moment Q (Stone, IAEA, INDC(NDS)-0833, 2021). A site's number counts its element's sites in the structure's order."], "caution": "Some of these results are doubtful; see the notes after them.", "values": {"sites": {"Pd1": {"Vzz_1e21_V_per_m2": null}, "Pd2": {"Vzz_1e21_V_per_m2": null}, "S": {"Vzz_1e21_V_per_m2": -3.96, "asymmetry": 0.62, "Vzz_axis": "at 69° to its shortest bond (to Pd)", "isotope": "33S", "quadrupole_coupling_size_MHz": 6.64, "highest_NQR_line_MHz": 3.53}}}, "structure": {"cell": {"a": 11.451, "b": 5.754, "c": 5.698, "beta": 117.17}, "sites": [["Pd", "4e", 0, 0.109, 0.25], ["Pd", "8f", 0.1321, 0.4646, 0.7724], ["S", "8f", 0.1477, 0.1835, 0.0834]], "relaxed_in": "r²SCAN", "starting_structure": "a calculated one from the Alexandria database"}, "ground_state": {"method": "r²SCAN", "program": "dft", "energy_above_hull_meV_per_atom": 114, "magnetic_order": "none"}, "notes_on_the_results": {"notes": ["In 10²¹ V/m², Vzz comes out as +3.81 (asymmetry 0.14) at Pd1 and −3.78 (asymmetry 0.53) at Pd2. That isn't given as a value, since it's what is left of large parts that cancel, on which our codes have disagreed.", "By Löwdin's projections, S's p orbital along the axis of Vzz holds 1.54 electrons, and the two across it 1.45 each on average. These counts move charge from anions to cations, so they compare only between sites with like neighbours, and to about 0.03 electron. In our tests an imbalance of under 0.2 electron followed the gradient poorly."]}, "run_times": {"this_property": ["r²SCAN single point with electric field gradients, 2 runs (10 atoms): 18 s (1,188 k-points) and 31 s (2,400 k-points) on 16 vCPUs (AMD EPYC).", "r²SCAN single point (10 atoms, 576 k-points): 15 s on 16 vCPUs (AMD EPYC).", "Together these used 17 vCPU-minutes."]}}